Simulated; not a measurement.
{"formula": "ZrAgAu", "space_group": "P2_1/m", "property": "Bader charges", "method": {"name": "r²SCAN, with Bader's analysis of the density", "program": "our DFT code", "known_error": "In our tests on over 100 crystals, our DFT code's and VASP's mean charges of an element differed by 0.01 e in the median, and by about 0.3 e at most, in perchlorates, where our DFT code's match a calculation with all the electrons."}, "notes": ["A Bader charge is not an oxidation state: in a salt it's usually smaller, and in an alloy it also counts how the atoms share the space.", "Our own script averages the atoms' charges, and gives any maximum of the density on a bond between two like atoms of a non-metal or metalloid to those atoms.", "Electrons between the atoms, as in an electride, count as an atom's unless the density has a maximum there.", "The values leave out spin–orbit coupling.", "The remaining notes are on the crystal's structure and ground state.", "r²SCAN can give a metal moments that are too large, or that the real one lacks, and can choose the wrong order."], "caution": "The crystal's structure or ground state is in some doubt; see the notes after the results.", "structure": {"cell": {"a": 5.077, "b": 4.99, "c": 5.082, "beta": 119.09}, "sites": [["Zr", "2e", 0.02, 0.25, 0.2246], ["Ag", "2e", 0.3551, 0.25, 0.8819], ["Au", "2e", 0.6786, 0.25, 0.5409]], "relaxed_in": "r²SCAN", "starting_structure": "a calculated one from the Alexandria database"}, "values": {"mean_charges_e": {"Zr": 1.59, "Ag": -0.46, "Au": -1.13}, "mean_basin_volumes_Å3": {"Zr": 14.5, "Ag": 18.9, "Au": 22.8}}, "ground_state": {"method": "r²SCAN", "program": "our DFT code", "energy_above_hull_meV_per_atom": 26, "magnetic_order": "antiferromagnetic", "kind_of_order_is_decided_in_this_method": false}, "notes_on_the_results": {"notes": ["The remaining notes are on the crystal's structure and ground state.", "The magnetic order is undecided, since the lowest states are too close to rank with confidence."]}, "run_times": {"this_property": ["Our DFT code, r²SCAN single point with Bader charges (12 atoms, 400 k-points, spin-polarised): 29 s on 16 vCPUs (AMD EPYC)."]}}